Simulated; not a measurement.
{"formula": "Ca2MnAs2", "space_group": "Cmc2_1", "property": "electronic permittivity and Born charges", "method": {"name": "HSE06 perturbation theory, with the ions held, on the structure from r²SCAN, in its magnetic order and averaged over that order's domains", "program": "dft", "known_error": "In our tests of HSE06 on 15 magnetic insulators, beside four in which it gave no value or didn't finish, the electronic permittivity was typically 6% from the measured one, and no crystal's mean error was much over 10%, except in two compounds of Eu, whose values were 20 and 51% too high."}, "notes": ["The indices and the reflectance, at normal incidence, hold well below the gap and above the vibrations, and the polarisability is by Clausius and Mossotti's relation. A single permittivity is a mean over directions, and the single index and the reflectance follow from the mean electronic permittivity. The principal indices are listed lowest first, and the birefringence is their spread.", "Tensors have x along a and y in the plane of a and b, and a Born tensor is that of the atom at its site's listed position, with a row for each direction of the field. An element's sites are numbered in the structure's order.", "The structure's stability wasn't tested in HSE06.", "The remaining notes are on the crystal's structure and ground state.", "r²SCAN can choose the wrong magnetic order, or give one to a crystal that really has none."], "caution": "Some of these results are doubtful; see the notes after them.", "values": {"electronic_permittivity": 8.2, "refractive_index": 2.86, "principal_refractive_indices": [2.834, 2.857, 2.901], "birefringence": 0.067, "reflectance_below_the_gap": 0.233, "electronic_polarisability_Å3_per_formula_unit": 20.6, "electronic_permittivity_tensor": [[8.42, 0, 0], [0, 8.03, 0], [0, 0, 8.16]], "born_charges_e": [{"site": "Ca1", "mean": 2.03, "tensor": [[2.27, 0, 0], [0, 1.45, -0.17], [0, -0.18, 2.37]]}, {"site": "Ca2", "mean": 2.37, "tensor": [[2.26, 0, 0], [0, 2.98, -0.52], [0, -0.52, 1.89]]}, {"site": "Mn", "mean": 1.47, "tensor": [[1.66, 0, 0], [0, 1.25, -0.09], [0, 0.23, 1.5]]}, {"site": "As1", "mean": -2.92, "tensor": [[-3.32, 0, 0], [0, -2.95, -0.27], [0, -0.05, -2.5]]}, {"site": "As2", "mean": -2.95, "tensor": [[-2.86, 0, 0], [0, -2.74, 0.55], [0, 0.39, -3.25]]}]}, "structure": {"cell": {"a": 4.225, "b": 15.911, "c": 7.267}, "sites": [["Ca", "4a", 0, 0.0343, 0], ["Ca", "4a", 0, 0.2038, 0.3388], ["Mn", "4a", 0, 0.4058, 0.1506], ["As", "4a", 0, 0.1717, 0.7393], ["As", "4a", 0, 0.4387, 0.7953]], "relaxed_in": "r²SCAN", "starting_structure": "a calculated one from the Alexandria database"}, "ground_state": {"method": "r²SCAN", "program": "dft", "energy_above_hull_meV_per_atom": 0, "magnetic_order": "antiferromagnetic"}, "notes_on_the_results": {"notes": ["Those differ slightly, which adds to the error of any difference between the runs, and can by itself fail a check.", "The field's first k-mesh was too coarse, so HSE06's response is from a finer one.", "Where the gap without exact exchange is narrow or closed, as it is here, HSE06's electronic permittivity can be far off.", "The remaining notes are on the crystal's structure and ground state.", "Without a U, the gap in r²SCAN of a compound with moments on an open d shell can be several times too narrow."]}, "run_times": {"this_property": ["HSE06 single point (20 atoms, 12 k-points, spin-polarised): 59 s on 16 vCPUs (AMD EPYC).", "HSE06 DFPT permittivity and Born charges with their ground state (20 atoms, 12 k-points, spin-polarised): 39 min on 32 vCPUs (AMD EPYC).", "PBEsol+U single point (20 atoms, 24 k-points, spin-polarised): 35 s on 4 vCPUs (AMD EPYC).", "PBEsol+U single point (20 atoms, 90 k-points, spin-polarised): 25 s on 16 vCPUs (AMD EPYC).", "PBEsol+U single point with band energies, 3 runs (20 atoms, 90 k-points, spin-polarised): from 32 s (bands at 21 k-points) to 76 s (bands at 76 k-points) on 16 vCPUs, summing to 2.6 min.", "PBEsol+U DFPT permittivity and Born charges with their ground state (20 atoms, 12 k-points, spin-polarised): 2.9 min on 16 vCPUs (AMD EPYC).", "PBEsol+U DFPT permittivity and Born charges with their ground state (20 atoms, 54 k-points, further k-points of its own for the field's response, spin-polarised): 2.3 min on 16 vCPUs (AMD EPYC).", "HSE06 DFPT permittivity and Born charges with their ground state (20 atoms, 36 k-points, further k-points of its own for the field's response, spin-polarised): 51 min on 32 vCPUs (Intel Xeon).", "Together these used 50 vCPU-hours."]}}